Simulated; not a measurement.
{"formula": "Bi12TiO20", "space_group": "I23", "property": "relaxed structure and ground state", "method": {"name": "rev-vdW-DF2", "program": "VASP 6.6.1", "in_general": "The crystal is relaxed with density functional theory in VASP, a plane-wave PAW code, using rev-vdW-DF2, a nonlocal van der Waals functional, with spin. DFT starts from a learned potential's guess (PET-MAD or PET-OMat) where that lies near the starting structure, and from the starting structure too where the guess goes far. A few collinear magnetic orders are tried wherever a moment survives, and the relaxation keeps the starting symmetry unless such an order lowers it. All this is at 0 K, for perfectly ordered crystals, without zero-point energy, spin–orbit coupling or a Hubbard U. VASP gives the energies, forces and stresses, and our own optimiser moves the atoms and the cell, with the stress corrected for the finite cutoff.", "caveats": ["Spin–orbit coupling, which is left out, may narrow this gap. In our tests on 266 insulators with bismuth, pooled over methods from PBE and r²SCAN to hybrids and G₀W₀, it took 0.45 eV off the gap in the median, and up to 1.7."]}, "structure": {"cell": {"a": 10.216}, "sites": [["Bi", "24f", 0.014, 0.1766, 0.3191], ["Ti", "2a", 0, 0, 0], ["O", "8c", 0.1936, 0.1936, 0.1936], ["O", "8c", 0.3964, 0.3964, 0.3964], ["O", "24f", 0.0119, 0.3678, 0.7534]], "relaxed_in": "rev-vdW-DF2", "starting_structure": "a calculated one from the Materials Project", "before_relaxation": {"space_group": "I23", "cell": {"a": 10.18}, "sites": [["Bi", "24f", 0.0148, 0.1766, 0.3195], ["Ti", "2a", 0, 0, 0], ["O", "8c", 0.1941, 0.1941, 0.1941], ["O", "8c", 0.3961, 0.3961, 0.3961], ["O", "24f", 0.0114, 0.3679, 0.7515]]}}, "values": {"volume_Å3_per_atom": 16.16, "density_g_per_cm3": 8.96, "formation_energy_eV_per_atom": -1.5, "band_gap_eV": 2.29, "least_direct_gap_eV": 2.69, "magnetic_order": "none"}, "notes_on_the_results": {"notes": ["Relaxed Bi₁₂TiO₂₀: space group I23, 33 atoms in the primitive cell, 16.16 Å³ per atom, 8.96 g/cm³", "Neighbours: Bi has 5 O (3 at 2.11 to 2.25 and 2 at 2.59 to 2.62 Å) [2 more O at 3.10 to 3.19 Å]. Ti has 4 O at 1.83 Å [TiO₄ tetrahedron]. O1 has 3 Bi at 2.25 Å. O2 has 1 Ti at 1.83 Å and 3 Bi at 2.62 Å. O3 has 3 Bi (1 at 2.11, 1 at 2.25 and 1 at 2.59 Å, the nearest two 118° apart). The shortest Bi–Bi distance is 3.62 Å and Bi–Ti 3.73 Å.", "Formation energy: −1.500 eV per atom, from rhombohedral Bi (space group R-3m), ω-Ti (space group P6/mmm; rev-vdW-DF2 puts this form 11 meV per atom lower than hcp Ti) and O₂ molecules.", "Magnetism: no moments survive from a start with parallel spins.", "Band gap (rev-vdW-DF2): 2.29 eV, indirect, from Γ to H. The least direct gap is 2.69 eV, at a point near k = (0.67, 0.07, 0). Spin–orbit coupling, which is left out, may narrow this gap. In our tests on 266 insulators with bismuth, pooled over methods from PBE and r²SCAN to hybrids and G₀W₀, it took 0.45 eV off the gap in the median, and up to 1.7. Here k is in the reciprocal axes of the conventional cell."]}, "run_times": {"this_calculation": ["The learned potential PET-MAD, first guess at the structure, which DFT may not use (33 atoms): 13 s on 4 vCPUs (AMD EPYC).", "VASP, rev-vdW-DF2 single point (33 atoms, 2×2×2 k-mesh, spin-polarised, light settings): 1.8 min on 32 vCPUs (Intel Xeon).", "The learned potential PET-OMat, finite-difference Hessian to precondition DFT's relaxation, 2 runs (33 atoms): 6 s each on 4 vCPUs (AMD EPYC).", "VASP, rev-vdW-DF2 relaxation, 2 runs (33 atoms): 4.3 min (2×2×2 k-mesh, 4 steps) and 6.7 min (32 k-points, 3 steps) on 32 vCPUs.", "VASP, rev-vdW-DF2 single point with band energies (33 atoms, 3×3×3 k-mesh, bands at 49 k-points): 9.8 min on 32 vCPUs (Intel Xeon).", "Together these used 12 vCPU-hours."]}}